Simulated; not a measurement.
{"formula": "In2WO6", "space_group": "P2_12_12_1", "property": "Bader charges", "method": {"name": "r²SCAN, with Bader's analysis of the density", "program": "our DFT code", "known_error": "In our tests on over 100 crystals, our DFT code's and VASP's mean charges of an element differed by 0.01 e in the median, and by about 0.3 e at most, in perchlorates, where our DFT code's match a calculation with all the electrons."}, "notes": ["A Bader charge is not an oxidation state: in a salt it's usually smaller, and in an alloy it also counts how the atoms share the space.", "Our own script averages the atoms' charges, and gives any maximum of the density on a bond between two like atoms of a non-metal or metalloid to those atoms.", "The values leave out spin–orbit coupling.", "The remaining notes are on the crystal's structure and ground state.", "In a wide-gap oxide of Ti, V, Nb, Ta, Mo or W, the gap in r²SCAN is typically 0 to 15% below the measured edge of absorption, by our tests."], "values": {"mean_charges_e": {"In": 2.05, "W": 3.17, "O": -1.21}, "mean_basin_volumes_Å3": {"In": 11.7, "W": 8.5, "O": 13.1}}, "structure": {"cell": {"a": 4.83, "b": 8.922, "c": 20.536}, "sites": [["In", "4a", -0.001, 0.1873, 0.2004], ["In", "4a", 0.002, 0.2103, 0.9334], ["In", "4a", 0.0058, 0.6435, 0.8286], ["In", "4a", 0.0035, 0.629, 0.0617], ["W", "4a", 0.0063, 0.9962, 0.8118], ["W", "4a", 0.0055, 0.9942, 0.0605], ["O", "4a", 0.21, 0.3326, 0.4061], ["O", "4a", 0.2177, 0.64, 0.3914], ["O", "4a", 0.2165, 0.347, 0.6447], ["O", "4a", 0.2283, 0.5225, 0.5135], ["O", "4a", 0.2235, 0.6545, 0.6528], ["O", "4a", 0.2231, 0.4893, 0.7645], ["O", "4a", 0.2269, 0.1388, 0.7652], ["O", "4a", 0.225, 0.0176, 0.1378], ["O", "4a", 0.2284, 0.8323, 0.7821], ["O", "4a", 0.2303, 0.0212, 0.8882], ["O", "4a", 0.2241, 0.1483, 0.0192], ["O", "4a", 0.229, 0.8424, 0.0244]], "relaxed_in": "r²SCAN", "starting_structure": "a calculated one from the Materials Project"}, "ground_state": {"method": "r²SCAN", "program": "our DFT code", "energy_above_hull_meV_per_atom": 8, "magnetic_order": "none"}, "notes_on_the_results": {"notes": ["The remaining notes are on the crystal's structure and ground state.", "The crystal lies 8 meV per atom above another structure of this formula, one built by analogy with a form of Fe₂WO₆, in space group Pbcn."]}, "run_times": {"this_property": ["Our DFT code, r²SCAN single point with Bader charges (72 atoms, 60 k-points): 1.8 min on 16 vCPUs (AMD EPYC)."]}}